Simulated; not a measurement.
{"material": "K₀.₅Na₀.₅TaO₃/CaHfO₃ on SrTiO₃(001)", "family": "junctions of perovskite oxides", "design": {"substrate": "SrTiO3", "face": "001", "first": "K0.5Na0.5TaO3", "second": "CaHfO3"}, "junction": "K₀.₅Na₀.₅TaO₃/CaHfO₃ on SrTiO₃(001)", "structure": "perovskite", "substrate": "SrTiO₃", "face": "(001)", "method": {"program": "dft", "version": "0.2.0 for most permittivities and relaxations of superlattices", "settings": "PAW at 520 eV. Each layer is relaxed in r²SCAN as a strained bulk crystal. Its band edges are those of a dielectric-dependent hybrid, which is PBE0 with its share of exact exchange set once to the inverse of the layer's electronic permittivity in r²SCAN. r²SCAN adds the shifts from a finer k-mesh and from spin–orbit coupling. The potentials at the atoms of an r²SCAN superlattice line up the two layers, whose middles are held while the interfaces relax, and the barriers are the mean of its two interfaces'."}, "check_against_measurements": {"summary": "The barrier for holes was compared with five measured junctions (Schafranek et al., 2011; Treske et al., 2015; Baniecki et al., 2017; Kim et al., 2019; Hoffmann et al., 2026), which are too few for a verdict. Two of the five are photoemission values that their authors think 0.3 and 0.4 eV too small, and two more junctions were left out since laboratories disagree. Its mean error was 0.58 eV in a value, more than the measured values' mean size of 0.34 eV, and 0.43 eV in a change between two junctions, which beats predicting no change (0.73 eV) only through one of the five. Two barriers calculated as 1.1 eV were measured as 0.16 and 0.30 eV, and one calculated as −0.54 eV as 0.15 eV. HSE06, which hadn't been chosen beforehand, did better on the same five, with 0.37 eV in a value and 0.16 eV in a change. The barrier for electrons did worse than predicting no change, with a mean error of 1.2 eV on six junctions, whose values were derived from valence offsets and gaps, or from tunnelling fits that their authors call underestimates (Kim et al., 2017 and 2019; Cho et al., 2021). Alloys and the gaps are unchecked.", "properties": {"barrier for holes": {"bar": "missed, with too few cases, an error in a change of 0.43 eV, against a bar of 0.35 and 0.73 for predicting no change, and an error in a value of 0.58 eV, against a bar of 0.17", "least_change_taken_as_resolved": "0.75 eV"}}, "failed": {"barrier for electrons": "an error in a change of 0.83 eV, against a bar of 0.13 and 0.27 for predicting no change"}}, "warnings": "An alloy is one small ordered cell, the interfaces are undoped, and the atoms don't vibrate. Whether a layer could be grown, or would relax its strain, separate or take another structure, is untested. Each bulk layer keeps a centre of inversion, so a ferroelectric is calculated unpolarised. The superlattice's free planes can polarise. In five junctions with a titanate, barring their moves in the plane changed the r²SCAN line-up by up to 0.05 eV. Relaxed in the DFT code's r²SCAN, eleven alloys' lattice constants lay from 0.1% below to 0.8% above the interpolated ones, so an alloy's strains can be out by that much. Two B cations in equal amounts are in rock-salt order, whose gap may be far from a random alloy's. The layers share an AO plane at one interface and a BO₂ plane at the other, and the barriers are the mean of the two. Those planes leave no charge even where the cations' valences differ, so any electron gas is left out.", "definitions": "The barrier for electrons is the second layer's conduction edge less the first's, and that for holes is the first's valence edge less the second's. Of the four methods, the last is the result, and the only one that the check against measurements speaks of. The substrate only sets the lattice in the plane. Strain is positive under tension, against a lattice that in an alloy is interpolated linearly between calculated ones.", "barriers_from_the_first_layer_into_the_second_eV": {"r²SCAN": {"electrons": 2.306, "holes": -0.183}, "HSE06": {"electrons": 2.425, "holes": -0.119}, "dielectric-dependent hybrid": {"electrons": 2.532, "holes": 0.08}, "that hybrid with spin–orbit coupling": {"electrons": 2.653, "holes": 0.049}}, "calculated_alignment": "between straddling and staggered, as one barrier is under 0.1 eV", "layers": [{"material": "K₀.₅Na₀.₅TaO₃", "is_an_ordered_model_of_an_alloy": true, "strains_along_the_cell_vectors_in_the_plane_percent": [-0.77, -0.77], "principal_strains_in_the_plane_percent": [-0.77, -0.77], "strain_along_the_growth_percent": 1.34, "mean_bonds_A": {"Ta–O": 1.974}, "mean_B_O_B_angles_degrees": {"in the plane": 168.3, "across the plane": 180.0}, "electronic_permittivity_r2scan": 4.78, "share_of_exact_exchange": 0.209, "orbitals_of_the_edges_r2scan": {"valence": {"O 2p": 0.999}, "conduction": {"O 2p": 0.012, "Ta 5d": 0.988}}, "gap_eV": {"r²SCAN": 2.805, "HSE06": 3.76, "dielectric-dependent hybrid": 4.149, "that hybrid with spin–orbit coupling": 4.009}, "structure_before_relaxing_A": {"symbols": ["O", "O", "O", "O", "O", "O", "O", "O", "O", "O", "O", "O", "Ta", "Ta", "Ta", "Ta", "K", "Na", "K", "Na"], "cell": [[5.524, 0.0, 0.0], [0.0, 5.524, 0.0], [0.0, 0.0, 7.909714]], "positions": [[1.2429, 1.5191, -0.197741], [4.0049, 1.2429, 0.197741], [1.5191, 4.2811, -0.197741], [4.2811, 4.0049, 0.197741], [0.276203, 0.0, 1.977429], [2.485797, 2.762, 1.977429], [1.5191, 1.2429, 4.152598], [4.2811, 1.5191, 3.757116], [1.2429, 4.0049, 4.152598], [4.0049, 4.2811, 3.757116], [-0.276203, 0.0, 5.932286], [3.038203, 2.762, 5.932286], [0.0, 0.0, 0.0], [2.762, 2.762, 0.0], [0.0, 0.0, 3.954857], [2.762, 2.762, 3.954857], [2.762, 0.0, 1.977429], [0.0, 2.762, 1.977429], [2.762, 0.0, 5.932286], [0.0, 2.762, 5.932286]]}, "structure_after_relaxing_A": {"symbols": ["O", "O", "O", "O", "O", "O", "O", "O", "O", "O", "O", "O", "Ta", "Ta", "Ta", "Ta", "K", "Na", "K", "Na"], "cell": [[5.524, 0.0, 0.0], [0.0, 5.524, 0.0], [0.0, -4e-05, 7.978553]], "positions": [[1.226007, 1.535953, 7.9787], [4.015701, 1.253702, -0.0001], [1.508299, 4.270257, 7.978653], [4.297993, 3.988006, -0.000147], [-0.000165, -1e-05, 1.994638], [2.762197, 2.76199, 1.994638], [1.508299, 1.253682, 3.989176], [4.297993, 1.535973, 3.989424], [1.226007, 3.987986, 3.989129], [4.015701, 4.270278, 3.989376], [5.524165, -3e-05, 5.983914], [2.761803, 2.76197, 5.983914], [0.0, 0.0, -0.0], [2.762, 2.762, -0.0], [0.0, -2e-05, 3.989276], [2.762, 2.76198, 3.989276], [2.761964, -1e-05, 1.994638], [-5e-05, 2.76199, 1.994638], [2.762036, -3e-05, 5.983914], [5e-05, 2.76197, 5.983914]]}}, {"material": "CaHfO₃", "is_an_ordered_model_of_an_alloy": false, "strains_along_the_cell_vectors_in_the_plane_percent": [-2.07, -2.07], "principal_strains_in_the_plane_percent": [-2.07, -2.07], "strain_along_the_growth_percent": 1.29, "mean_bonds_A": {"Hf–O": 2.067}, "mean_B_O_B_angles_degrees": {"in the plane": 144.8, "across the plane": 147.7}, "electronic_permittivity_r2scan": 4.1, "share_of_exact_exchange": 0.244, "orbitals_of_the_edges_r2scan": {"valence": {"O 2p": 0.979, "Hf 5p": 0.008, "Hf 4f": 0.01}, "conduction": {"O 2p": 0.039, "Hf 5d": 0.961}}, "gap_eV": {"r²SCAN": 4.928, "HSE06": 6.066, "dielectric-dependent hybrid": 6.76, "that hybrid with spin–orbit coupling": 6.712}, "structure_before_relaxing_A": {"symbols": ["O", "O", "O", "O", "O", "O", "O", "O", "O", "O", "O", "O", "Hf", "Hf", "Hf", "Hf", "Ca", "Ca", "Ca", "Ca"], "cell": [[5.524, 0.0, 0.0], [0.0, 5.524, 0.0], [0.0, 0.0, 8.077948]], "positions": [[1.2429, 1.5191, -0.201963], [4.0049, 1.2429, 0.201963], [1.5191, 4.2811, -0.201963], [4.2811, 4.0049, 0.201963], [0.27618, 0.0, 2.019487], [2.48582, 2.762, 2.019487], [1.2429, 1.5191, 4.240937], [4.0049, 1.2429, 3.837011], [1.5191, 4.2811, 4.240937], [4.2811, 4.0049, 3.837011], [-0.27618, 0.0, 6.058461], [3.03818, 2.762, 6.058461], [0.0, 0.0, 0.0], [2.762, 2.762, 0.0], [0.0, 0.0, 4.038974], [2.762, 2.762, 4.038974], [2.762, 0.0, 2.019487], [0.0, 2.762, 2.019487], [2.762, 0.0, 6.058461], [0.0, 2.762, 6.058461]]}, "structure_after_relaxing_A": {"symbols": ["O", "O", "O", "O", "O", "O", "O", "O", "O", "O", "O", "O", "Hf", "Hf", "Hf", "Hf", "Ca", "Ca", "Ca", "Ca"], "cell": [[5.524, 0.0, 0.0], [0.0, 5.524, 0.0], [0.0, 0.0, 8.079605]], "positions": [[1.069618, 1.689162, 7.64146], [3.831618, 1.072838, 0.438145], [1.692382, 4.451162, 7.64146], [4.454382, 3.834838, 0.438145], [0.550445, 0.196081, 2.019901], [2.211555, 2.958081, 2.019901], [1.069618, 1.689162, 4.477948], [3.831618, 1.072838, 3.601658], [1.692382, 4.451162, 4.477948], [4.454382, 3.834838, 3.601658], [4.973555, -0.196081, 6.059704], [3.312445, 2.565919, 6.059704], [-0.0, -0.0, -0.0], [2.762, 2.762, -0.0], [0.0, -0.0, 4.039803], [2.762, 2.762, 4.039803], [2.818303, -0.25566, 2.019901], [-0.056303, 2.50634, 2.019901], [2.705697, 0.25566, 6.059704], [0.056303, 3.01766, 6.059704]]}}], "superlattice": {"thicknesses_A": {"CaHfO₃": 22.2, "K₀.₅Na₀.₅TaO₃": 25.9}, "atoms_held": [1, 3, 6, 8, 11, 14, 17, 20, 23, 26, 29, 31, 34, 36, 39, 42, 45, 48, 51, 53, 56, 59, 63, 66, 70, 73, 76, 79, 82, 85, 89, 92, 95, 98, 102, 105, 108, 111, 115, 118], "structure_before_relaxing_A": {"symbols": ["O", "O", "O", "O", "O", "O", "O", "O", "O", "O", "O", "O", "O", "O", "O", "O", "O", "O", "O", "O", "O", "O", "O", "O", "O", "O", "O", "O", "O", "O", "O", "O", "O", "Hf", "Hf", "Hf", "Hf", "Hf", "Hf", "Hf", "Hf", "Hf", "Hf", "Hf", "Ca", "Ca", "Ca", "Ca", "Ca", "Ca", "Ca", "Ca", "Ca", "Ca", "Ca", "O", "O", "O", "O", "O", "O", "O", "O", "O", "O", "O", "O", "O", "O", "O", "O", "O", "O", "O", "O", "O", "O", "O", "O", "O", "O", "O", "O", "O", "O", "O", "O", "O", "O", "O", "O", "O", "O", "O", "Ta", "Ta", "Ta", "Ta", "Ta", "Ta", "Ta", "Ta", "Ta", "Ta", "Ta", "Ta", "Ta", "K", "K", "K", "Na", "Na", "Na", "K", "K", "K", "K", "Na", "Na", "Na"], "cell": [[5.524, 0.0, 0.0], [0.0, 5.524, 0.0], [0.0, -0.00013, 48.149211]], "positions": [[1.069618, 1.689032, 47.711066], [1.069618, 1.689162, 7.64146], [1.069618, 1.689162, 15.721065], [3.831618, 1.072838, 8.51775], [3.831618, 1.072838, 16.597355], [1.692382, 4.451032, 47.711066], [1.692382, 4.451162, 7.64146], [1.692382, 4.451162, 15.721065], [4.454382, 3.834838, 8.51775], [4.454382, 3.834838, 16.597355], [0.550445, 0.196081, 2.019901], [0.550445, 0.196081, 10.099506], [0.550445, 0.196081, 18.179111], [2.211555, 2.958081, 2.019901], [2.211555, 2.958081, 10.099506], [2.211555, 2.958081, 18.179111], [1.069618, 1.689162, 4.477948], [1.069618, 1.689162, 12.557553], [1.069618, 1.689162, 20.637158], [3.831618, 1.072838, 3.601658], [3.831618, 1.072838, 11.681263], [3.831618, 1.072838, 19.760868], [1.692382, 4.451162, 4.477948], [1.692382, 4.451162, 12.557553], [1.692382, 4.451162, 20.637158], [4.454382, 3.834838, 3.601658], [4.454382, 3.834838, 11.681263], [4.454382, 3.834838, 19.760868], [4.973555, 5.327919, 6.059704], [4.973555, 5.327919, 14.139309], [3.312445, 2.565919, 6.059704], [3.312445, 2.565919, 14.139309], [3.312445, 2.565919, 22.218914], [0.0, 0.0, -0.0], [0.0, 0.0, 8.079605], [0.0, 0.0, 16.15921], [2.762, 2.762, 8.079605], [2.762, 2.762, 16.15921], [0.0, 0.0, 4.039803], [0.0, 0.0, 12.119408], [0.0, 0.0, 20.199013], [2.762, 2.762, 4.039803], [2.762, 2.762, 12.119408], [2.762, 2.762, 20.199013], [2.818303, 5.26834, 2.019901], [2.818303, 5.26834, 10.099506], [2.818303, 5.26834, 18.179111], [5.467697, 2.50634, 2.019901], [5.467697, 2.50634, 10.099506], [5.467697, 2.50634, 18.179111], [2.705697, 0.25566, 6.059704], [2.705697, 0.25566, 14.139309], [0.056303, 3.01766, 6.059704], [0.056303, 3.01766, 14.139309], [0.056303, 3.01766, 22.218914], [1.226007, 1.535983, 24.213699], [1.226007, 1.535943, 32.192252], [1.226007, 1.535903, 40.170805], [4.015701, 1.253692, 24.213452], [4.015701, 1.253652, 32.192005], [4.015701, 1.253612, 40.170558], [4.015701, 1.253572, 48.149111], [1.508299, 4.270287, 24.213652], [1.508299, 4.270247, 32.192205], [1.508299, 4.270207, 40.170758], [4.297993, 3.987996, 24.213405], [4.297993, 3.987956, 32.191958], [4.297993, 3.987916, 40.170511], [4.297993, 3.987876, 48.149064], [5.523835, -2e-05, 26.20819], [5.523835, -6e-05, 34.186743], [5.523835, -0.0001, 42.165296], [2.762197, 2.76198, 26.20819], [2.762197, 2.76194, 34.186743], [2.762197, 2.7619, 42.165296], [1.508299, 1.253672, 28.202728], [1.508299, 1.253632, 36.181281], [1.508299, 1.253592, 44.159834], [4.297993, 1.535963, 28.202976], [4.297993, 1.535923, 36.181529], [4.297993, 1.535883, 44.160082], [1.226007, 3.987976, 28.202681], [1.226007, 3.987936, 36.181234], [1.226007, 3.987896, 44.159787], [4.015701, 4.270268, 28.202928], [4.015701, 4.270228, 36.181481], [4.015701, 4.270188, 44.160034], [0.000165, 0.0, 22.218913], [0.000165, -4e-05, 30.197466], [0.000165, -8e-05, 38.176019], [0.000165, -0.00012, 46.154572], [2.761803, 2.76196, 30.197466], [2.761803, 2.76192, 38.176019], [2.761803, 2.76188, 46.154572], [0.0, -1e-05, 24.213552], [0.0, -5e-05, 32.192105], [0.0, -9e-05, 40.170658], [2.762, 2.76199, 24.213552], [2.762, 2.76195, 32.192105], [2.762, 2.76191, 40.170658], [2.762, 2.762, 0.0], [0.0, -3e-05, 28.202828], [0.0, -7e-05, 36.181381], [0.0, -0.00011, 44.159934], [2.762, 2.76197, 28.202828], [2.762, 2.76193, 36.181381], [2.762, 2.76189, 44.159934], [2.761964, -2e-05, 26.20819], [2.761964, -6e-05, 34.186743], [2.761964, -0.0001, 42.165296], [5.52395, 2.76198, 26.20819], [5.52395, 2.76194, 34.186743], [5.52395, 2.7619, 42.165296], [2.762036, 0.0, 22.218913], [2.762036, -4e-05, 30.197466], [2.762036, -8e-05, 38.176019], [2.762036, -0.00012, 46.154572], [5e-05, 2.76196, 30.197466], [5e-05, 2.76192, 38.176019], [5e-05, 2.76188, 46.154572]]}, "structure_after_relaxing_A": {"symbols": ["O", "O", "O", "O", "O", "O", "O", "O", "O", "O", "O", "O", "O", "O", "O", "O", "O", "O", "O", "O", "O", "O", "O", "O", "O", "O", "O", "O", "O", "O", "O", "O", "O", "Hf", "Hf", "Hf", "Hf", "Hf", "Hf", "Hf", "Hf", "Hf", "Hf", "Hf", "Ca", "Ca", "Ca", "Ca", "Ca", "Ca", "Ca", "Ca", "Ca", "Ca", "Ca", "O", "O", "O", "O", "O", "O", "O", "O", "O", "O", "O", "O", "O", "O", "O", "O", "O", "O", "O", "O", "O", "O", "O", "O", "O", "O", "O", "O", "O", "O", "O", "O", "O", "O", "O", "O", "O", "O", "O", "Ta", "Ta", "Ta", "Ta", "Ta", "Ta", "Ta", "Ta", "Ta", "Ta", "Ta", "Ta", "Ta", "K", "K", "K", "Na", "Na", "Na", "K", "K", "K", "K", "Na", "Na", "Na"], "cell": [[5.524, 0.0, 0.0], [0.0, 5.524, 0.0], [0.0, -0.00013, 48.149211]], "positions": [[1.036764, 1.798558, 47.935873], [1.069618, 1.689162, 7.64146], [1.068402, 1.68224, 15.694934], [3.831618, 1.072838, 8.51775], [3.799502, 1.050179, 16.558218], [1.697976, 4.454948, 48.107772], [1.692382, 4.451162, 7.64146], [1.676891, 4.444936, 15.726444], [4.454382, 3.834838, 8.51775], [4.449667, 3.833227, 16.619414], [0.466419, 0.226777, 2.038264], [0.550445, 0.196081, 10.099506], [0.512503, 0.240617, 18.158546], [2.274019, 2.879511, 2.004702], [2.211555, 2.958081, 10.099506], [2.232264, 2.898051, 18.157518], [1.062028, 1.685536, 4.48821], [1.069618, 1.689162, 12.557553], [0.972394, 1.781308, 20.616334], [3.777918, 1.034475, 3.644312], [3.831618, 1.072838, 11.681263], [3.854128, 1.117283, 19.735988], [1.677966, 4.44667, 4.43733], [1.692382, 4.451162, 12.557553], [1.706269, 4.483752, 20.295102], [4.460409, 3.814467, 3.600735], [4.454382, 3.834838, 11.681263], [4.438999, 3.850093, 19.925377], [4.964482, 5.321322, 6.065543], [4.973555, 5.327919, 14.139309], [3.310532, 2.570717, 6.058912], [3.312445, 2.565919, 14.139309], [3.108042, 2.80239, 22.296985], [-0.000686, 0.003181, 0.019924], [0.0, -0.0, 8.079605], [-0.017545, 0.012685, 16.146545], [2.762, 2.762, 8.079605], [2.759182, 2.758118, 16.146619], [-0.030072, 0.011628, 4.052186], [0.0, 0.0, 12.119408], [0.029419, 0.017012, 20.151752], [2.766429, 2.757626, 4.052496], [2.762, 2.762, 12.119408], [2.703125, 2.742461, 20.162725], [2.764359, 5.286796, 2.003263], [2.818303, 5.26834, 10.099506], [2.780438, 5.270784, 18.186883], [5.465454, 2.557301, 1.957833], [5.467697, 2.50634, 10.099506], [5.444412, 2.54802, 18.237355], [2.692602, 0.253211, 6.042634], [2.705697, 0.25566, 14.139309], [0.055412, 3.018963, 6.062273], [0.056303, 3.01766, 14.139309], [-0.043051, 2.966641, 22.248864], [1.204045, 1.589988, 24.031518], [1.226007, 1.535943, 32.192252], [1.221176, 1.544941, 40.144145], [4.001946, 1.215793, 24.315388], [4.015701, 1.253652, 32.192005], [4.016366, 1.260318, 40.187407], [3.833276, 1.21924, 48.548302], [1.557855, 4.290334, 24.150185], [1.508299, 4.270247, 32.192205], [1.513726, 4.276514, 40.151544], [4.395061, 3.92156, 24.424467], [4.297993, 3.987956, 32.191958], [4.293998, 3.991502, 40.192824], [4.302713, 3.932847, 48.549723], [5.636156, 0.060692, 26.230515], [5.523835, -6e-05, 34.186743], [5.582437, -0.000655, 42.154842], [2.641987, 2.732198, 26.226169], [2.762197, 2.76194, 34.186743], [2.694191, 2.75793, 42.167143], [1.511495, 1.259469, 28.274557], [1.508299, 1.253632, 36.181281], [1.482532, 1.308269, 44.234695], [4.290905, 1.523786, 28.181449], [4.297993, 1.535923, 36.181529], [4.282455, 1.517265, 44.080647], [1.241791, 3.99841, 28.247901], [1.226007, 3.987936, 36.181234], [1.285754, 4.031079, 44.227304], [4.044698, 4.249414, 28.156635], [4.015701, 4.270228, 36.181481], [4.054763, 4.245452, 44.067006], [-0.170429, -0.17921, 22.307047], [-0.018775, -0.000315, 30.203553], [0.000165, -8e-05, 38.176019], [-0.128749, -0.050116, 46.110963], [2.796083, 2.770632, 30.20278], [2.761803, 2.76192, 38.176019], [2.987067, 2.779457, 46.18371], [-0.000995, 0.047293, 24.232429], [0.0, -5e-05, 32.192105], [0.005053, 0.002426, 40.179075], [2.799725, 2.809913, 24.232196], [2.762, 2.76195, 32.192105], [2.757535, 2.764051, 40.164604], [2.683759, 2.766473, -0.002386], [0.014288, 0.003264, 28.215098], [0.0, -7e-05, 36.181381], [0.00698, 0.006893, 44.17377], [2.76278, 2.757713, 28.214497], [2.762, 2.76193, 36.181381], [2.784839, 2.774677, 44.144925], [2.777673, -0.004714, 26.248313], [2.761964, -6e-05, 34.186743], [2.766567, 0.010373, 42.166061], [5.561157, 2.771382, 26.293945], [5.52395, 2.76194, 34.186743], [5.539475, 2.769621, 42.144453], [2.747946, 0.111561, 22.210377], [2.771671, -0.008183, 30.204668], [2.762036, -8e-05, 38.176019], [2.767138, 0.036504, 46.116895], [-0.005329, 2.76219, 30.218006], [5e-05, 2.76192, 38.176019], [-0.030727, 2.784089, 46.019487]]}}, "run_times": ["r²SCAN relaxation of a strained layer in the DFT code, 4 runs (20 atoms): 28 to 56 s each on 16 vCPUs (AMD EPYC, Intel Xeon).", "r²SCAN bands and permittivity of a strained layer in the DFT code, 2 runs (20 atoms): 65 to 89 s each on 16 vCPUs (AMD EPYC).", "r²SCAN, HSE06, dielectric-dependent hybrid and spin–orbit levels of a strained layer in the DFT code, 2 runs (20 atoms): 134 to 189 s each on 16 vCPUs (AMD EPYC, Intel Xeon).", "r²SCAN relaxation of the superlattice (120 atoms): 434 s on 16 vCPUs (Intel Xeon)."]}